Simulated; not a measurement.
{"formula": "Mn4OF6", "space_group": "P4_2/nmc", "property": "band gap and magnetic moments under pressure", "method": {"name": "r²SCAN+U (U = 1.7 eV on Mn), from cells of slightly less and more volume with the shape and atoms relaxed, at 0 K", "program": "dft", "known_error": "In our tests of r²SCAN on nine mostly stiff crystals without moments, the gap's dE/d ln V was on average 1.0 eV from the measured one and its dE/dP 7 meV per GPa, though a soft crystal's error per GPa can be many times that, and those tests say nothing of a magnet's slopes."}, "notes": ["The remaining notes are on the crystal's structure and ground state.", "In our tests on five chlorides and bromides, the gap in r²SCAN with a U was up to 1.5 eV too narrow. We have tested no fluoride, whose gap may be several eV too narrow.", "r²SCAN+U can choose the wrong magnetic order, or give one to a crystal that really has none."], "caution": "The crystal's structure or ground state is in some doubt; see the notes after the results.", "values": {"gap_slope_with_pressure_meV_per_GPa": 9.4, "gap_slope_with_log_volume_eV": -1.04, "least_direct_gap_slope_with_log_volume_eV": -1.04, "log_moment_slope_with_log_volume": 0.08, "hydrostatic_bulk_modulus_GPa": 110}, "structure": {"origin_choice": 2, "cell": {"a": 7.169, "c": 5.151}, "sites": [["Mn", "8g", 0.25, 0.0003, 0.0557], ["O", "2a", 0.75, 0.25, 0.75], ["F", "4d", 0.25, 0.25, 0.3325], ["F", "8f", 0.5409, 0.4591, 0.25]], "relaxed_in": "r²SCAN+U (U = 1.7 eV on Mn)", "starting_structure": "a calculated one from the Materials Project"}, "ground_state": {"method": "r²SCAN+U", "program": "dft", "energy_above_hull_meV_per_atom": 4, "band_gap_eV": 3.03, "magnetic_order": "antiferromagnetic"}, "notes_on_the_results": {"notes": ["With 2% less and more volume (steps of 0.02 in ln V), and the shape and atoms relaxed, in the same magnetic order, the pressure changes by +2.31 and −2.10 GPa, which is a bulk modulus of 110 GPa. Each 1% of volume changes a by 0.31% and c by 0.37%.", "The r²SCAN+U gap changes by +21 meV when squeezed and by −21 meV when stretched, so dE/d ln V is −1.04 eV and dE/dP is 9.4 meV per GPa.", "The gap stays direct, so the least direct gap has nearly the same slope.", "The integral of the spin density's size, which is 1.77 μB per atom, changes by −0.15% when squeezed and by +0.15% when stretched, so d ln m/d ln V is 0.08.", "The remaining notes are on the crystal's structure and ground state.", "Learned potentials relaxed some other structures of this formula and put them higher, and DFT didn't calculate them, so one may still be lower.", "In its magnetic order, a distortion shifts atoms by up to 0.02 Å, which is averaged out in the structure that is given."]}, "run_times": {"this_property": ["r²SCAN+U relaxation in a fixed cell, 6 runs (22 atoms, 144 k-points, spin-polarised): from 26 s (1 step) to 56 s (4 steps) on 16 vCPUs (AMD EPYC), summing to 4.1 min.", "r²SCAN+U single point with band energies, 3 runs (22 atoms, 144 k-points, bands at 19 k-points, spin-polarised): 23 to 24 s each on 16 vCPUs (AMD EPYC), summing to 71 s.", "Together these used 85 vCPU-minutes."]}}